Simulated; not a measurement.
{"formula": "Ca5Zn4", "space_group": "C2/m", "property": "relaxed structure and formation energy", "method": {"name": "r²SCAN", "program": "dft", "known_error": "On alloys and other crystals with few anions or none in our tests, it missed measured formation enthalpies by 0.05 eV per atom and volumes by 1.5% on average. Its competing phases and elements may have used any of our builds. Put on one zero, their energies agreed within 0.13 meV per atom in nine of ten, but about one magnetic run in fifty ended in another state."}, "notes": ["A learned potential took the relaxation's first steps, and DFT finished it. No distortion of lower symmetry was looked for, except any that an order of spins or orbitals brings, so the crystal may be unstable against one.", "The hull is built from a list of measured and predicted phases of these elements, in the same method. Most of those were relaxed by a learned potential and then loosely by DFT, which in a few left the potential's cell as it was.", "The states at the Fermi level are averaged over about 0.1 eV.", "A label such as Ca1 counts that element's sites, in the structure's order.", "The formation energy is relative to fcc Ca and hcp Zn.", "Our list of phases has no other structure of this formula, so none was compared."], "structure": {"cell": {"a": 11.011, "b": 4.602, "c": 10.509, "beta": 110.42}, "sites": [["Ca", "2a", 0, 0, 0], ["Ca", "4i", 0.1086, 0, 0.3953], ["Ca", "4i", 0.2449, 0, 0.8222], ["Zn", "4i", 0.4019, 0, 0.39], ["Zn", "4i", 0.4488, 0, 0.1706]], "relaxed_in": "r²SCAN", "before_relaxation": {"source": "a calculated one from the Alexandria database", "space_group": "C2/m", "cell": {"a": 11.171, "b": 4.619, "c": 10.481, "beta": 110.69}, "sites": [["Ca", "2a", 0, 0, 0], ["Ca", "4i", 0.1084, 0, 0.3946], ["Ca", "4i", 0.2454, 0, 0.8239], ["Zn", "4i", 0.3967, 0, 0.3899], ["Zn", "4i", 0.4494, 0, 0.1683]]}}, "values": {"formation_energy_eV_per_atom": -0.202, "energy_above_hull_meV_per_atom": 23, "cohesive_energy_eV_per_atom": 2.01, "band_gap_eV": 0.0, "states_at_fermi_level_per_eV_per_atom": 0.77, "unenhanced_sommerfeld_coefficient_mJ_per_K2_per_mol_of_atoms": 1.81, "density_g_per_cm3": 3.07, "volume_Å3_per_atom": 27.72, "magnetic_order": "none", "dimensions_of_bonding": 3, "is_polar": false, "nearest_neighbours_Å": {"Zn–Zn": 2.53, "Ca–Zn": 3.09}, "neighbours": {"Ca1": "4 Zn at 3.09 Å and 8 Ca (4 at 3.61, 2 at 3.78 and 2 at 3.90 Å)", "Ca2": "7 Zn (2 at 3.22, 3 at 3.25 and 2 at 3.33 Å) and 7 Ca at 3.76 to 3.96 Å", "Ca3": "6 Zn at 3.16 to 3.56 Å and 6 Ca at 3.61 to 3.96 Å", "Zn1": "2 Zn at 2.53 and 2.55 Å (117° apart) and 7 Ca (4 at 3.22 and 3 at 3.25 Å)", "Zn2": "1 Zn at 2.53 Å and 8 Ca at 3.09 to 3.56 Å"}, "lowest_mixture_of_other_formulas": [{"formula": "CaZn", "space_group": "Pnma", "share_of_atoms": 0.556, "formation_energy_eV_per_atom": -0.252, "structure_is_by_analogy": true}, {"formula": "Ca5Zn3", "space_group": "I4/mcm", "share_of_atoms": 0.444, "formation_energy_eV_per_atom": -0.191, "structure_is_from": "the Materials Project"}], "energy_above_that_mixture_meV_per_atom": 23}, "notes_on_the_results": {"notes": ["The relaxed crystal is itself among the listed phases, one from Alexandria.", "No lower state came from starting with parallel or opposed spins."]}, "run_times": {"relaxation_and_ground_state": ["The learned potential PET-MAD, first guess at the structure, which DFT may not use (9 atoms): 13 s on 4 vCPUs (AMD EPYC).", "r²SCAN single point, 3 runs (9 atoms): from 13 s (128 k-points, light settings) to 26 s (50 k-points, spin-polarised) on 4 vCPUs (AMD EPYC), summing to 52 s.", "r²SCAN single point, 9 runs: from 7 s to 19 s (both of those: 9 atoms, 128 k-points, spin-polarised, light settings) on 16 vCPUs (AMD EPYC), summing to 1.8 min.", "r²SCAN relaxation (9 atoms, 180 k-points, 6 steps): 14 s on 16 vCPUs (AMD EPYC).", "r²SCAN single point with band energies (9 atoms, 200 k-points, bands at 254 k-points): 18 s on 16 vCPUs (AMD EPYC).", "Together these used 41 vCPU-minutes."]}}